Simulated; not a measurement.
{"material": "amorphous Si₃N₄", "defect": "Mn in place of Si", "method": "These results are calculated by density functional theory, in the hybrid HSE06 unless a key names another functional. The film is modelled by 6 periodic cells, with no surface, which were chosen from 32 for a low energy, a wide gap and few dangling bonds. First learned NEP potentials quenched them from the melt at about 20 K/ps and a chosen density, with springs against gas molecules, and the learned PET-MAD-S 1.6 annealed those. r²SCAN then aged each by keeping whichever of over 100 local disturbances lowered it, and r²SCAN+rVV10 relaxed it to zero stress. Plain r²SCAN then relaxed its atoms once more. Each site is a random Si atom of a cell. The film only relaxes about the defect, and isn't melted or annealed with it, so an impurity that was there during growth may be bonded otherwise. Our plane-wave PAW DFT code relaxed each charge at fixed volume and spin, first in r²SCAN (500 eV) from distorted starts and from the neighbouring charges' structures, and then in HSE06 (450 eV) from the best of those, at Γ. Spin–orbit coupling and zero-point motion are left out. Charged cells have Kumagai and Oba's correction, and vertical levels that of Gake et al., both in our own code, with the film's dielectric constants from perturbation theory in r²SCAN, at Γ in one to three of its cells.", "known_error": "In our tests, mostly on vacancies, H and main-group guests in oxides and nitrides, a site's thermodynamic level in HSE06 moved by 0.05 eV in VASP at the same structures (root mean square), by 0.2 in a cell four times as large, and by 0.2 with 60% more starts, which moved a mean of six sites by 0.1. Most hardly moved, and a few by 1 eV or more. Those starts moved HSE06's vertical levels by 0.4 eV, and formation energies in both HSE06 and r²SCAN by 0.2, apart from two sites in Si₃N₄. Where we compared them, HSE06's gaps of such cells lay from about 1.5 eV under measured ones (SiO₂ and AlN) to about 1 over (Nb₂O₅), so whether a level near an edge is in a real film's gap isn't settled.", "check_against_measurements": "We found no measured level of an identified defect in an amorphous nitride. In HSE06, eleven vertical levels in amorphous oxides were 0.9 eV from measured absorption, photoemission and detrapping energies (root mean square), which misses our bar of 0.6, though an absorption also has the attraction that these leave out. The error in a change was 1.2 eV, against 2.1 for predicting none. HSE06's thermodynamic levels in two silicate glasses failed against redox potentials in melts: under 80% of pairs were in order, and changes were worse than predicting none. A melt compensates each charge and these cells don't, and the errors follow the defect's charge, by about 1 eV for each unit.", "definitions": "A level is the Fermi level at which two relaxed charges are equal in energy, whatever barrier lies between them. A vertical level keeps the atoms of its first charge, and has no attraction between electron and hole. Each method's edges are its own highest filled and lowest empty levels of the same cell with nothing added. They can be tail states, and they and the film's own traps can lie on the miscoordinated atoms that a fast quench leaves. U is the level at which a charge gains an electron less that at which it loses one. It is given only at sites where every carrier is on or beside the defect, and the spin on the Mn changes in both steps with no bond between anions made or broken, so its mean needn't be the difference of the mean levels. A carrier counts as spread if under about half of it lies in a sphere of 15 atoms' volume. So small a cell can't hold a shallow, hydrogen-like state. A state with no unpaired electron is spin-restricted. Each method has its own state of each charge, which is the lowest that it found, except that one with a spread carrier has to be 0.7 eV lower to count, and one with a carrier trapped elsewhere 0.5 eV. Charges that weren't tried can be lower, as the film itself can trap further carriers. A bond is any contact within 0.45 Å of the covalent radii's sum that no third atom bridges at over 80°. Formation energies have the Fermi level at the method's own valence edge, and exchange atoms with δ-Mn and Si. They leave out what the glass itself gained, where undoing the defect shows a gain. If the Mn held all the change, its formal valence would be the charge plus 4. An atom's spin or share is that in its Voronoi cell.", "charges_tried": ["+1", "0", "−1", "−2"], "site": "1 of 6", "place_angstrom": [0.45, 6.52, 2.19], "bonds_of_the_Si_that_was_there_in_r2scan": "N at 1.72, N at 1.72, N at 1.74, N at 1.77 Å", "the_host_cells_atoms_by_number_of_bonds_in_r2scan": {"N": {"2": 2, "3": 59, "4": 3}, "Si": {"4": 47, "5": 1}}, "structure_before_relaxing_made_from_the_r2scan_host": {"lattice_angstrom": [[10.575, -0.064, 0.261], [-0.064, 10.598, 0.263], [0.263, 0.264, 11.013]], "positions_angstrom": {"N1": [5.86, 10.84, 11.1], "N2": [1.04, 10.21, 10.11], "N3": [1.37, 6.85, 0.72], "N4": [6.43, 2.37, 1.78], "N5": [6.8, 9.66, 8.43], "N6": [8.39, 6.2, 10.45], "N7": [9.11, 1.7, 3.11], "N8": [3.41, 5.21, 10.64], "N9": [2.42, 2.71, 6.55], "N10": [6.67, 8.37, 11.04], "N11": [2.14, 8.82, 8.37], "N12": [4.31, 4.57, 7.54], "N13": [10.57, 7.93, 3.21], "N14": [2.46, 6.14, 8.75], "N15": [5.8, 4.85, 0.33], "N16": [7.61, 4.13, 3.67], "N17": [10.26, 10.36, 1.89], "N18": [6.0, 1.8, 7.98], "N19": [4.03, 0.7, 6.29], "N20": [7.78, 2.88, 6.27], "N21": [1.61, 2.52, 3.01], "N22": [7.38, 2.46, 10.07], "N23": [0.66, 5.0, 5.82], "N24": [8.38, 9.47, 3.97], "N25": [6.26, 0.21, 5.34], "N26": [8.85, 6.24, 7.53], "N27": [10.48, 2.3, 5.57], "N28": [8.78, 1.52, 8.12], "N29": [8.35, 6.68, 4.36], "N30": [3.2, 0.76, 8.81], "N31": [2.04, 1.33, 0.42], "N32": [7.31, 10.53, 1.84], "N33": [10.16, 8.44, 5.83], "N34": [1.06, 0.19, 6.83], "N35": [1.49, 5.61, 3.24], "N36": [4.04, 6.52, 1.69], "N37": [0.43, 5.0, 10.42], "N38": [5.37, 7.15, 4.33], "N39": [10.44, 2.09, 10.45], "N40": [3.53, 3.65, 1.97], "N41": [6.86, 6.54, 2.11], "N42": [10.54, 3.8, 8.13], "N43": [7.3, 8.27, 6.18], "N44": [0.49, 6.99, 7.58], "N45": [6.46, 5.39, 5.93], "N46": [9.54, 5.72, 2.01], "N47": [3.12, 4.54, 4.73], "N48": [3.68, 8.89, 10.78], "N49": [2.29, 3.32, 9.22], "N50": [8.63, 10.54, 10.34], "N51": [7.07, 4.43, 8.45], "N52": [9.64, 9.11, 8.41], "N53": [4.94, 8.86, 2.1], "N54": [4.69, 2.59, 10.42], "N55": [8.99, 0.14, 5.95], "N56": [4.15, 0.78, 2.23], "N57": [5.3, 2.98, 5.49], "N58": [2.66, 7.0, 5.89], "N59": [3.76, 9.32, 4.57], "N60": [6.28, 6.78, 8.38], "N61": [2.3, 9.06, 2.24], "N62": [4.75, 8.52, 6.75], "N63": [8.3, 3.71, 0.99], "N64": [0.56, 10.64, 4.13], "Si65": [5.8, 1.62, 9.67], "Si66": [0.72, 9.53, 2.73], "Si67": [7.63, 9.87, 5.49], "Si68": [2.42, 4.09, 3.21], "Si69": [3.72, 9.75, 2.94], "Si70": [4.95, 8.96, 0.35], "Si71": [2.12, 7.3, 7.59], "Si72": [2.7, 9.78, 9.67], "Si73": [0.77, 0.85, 11.01], "Si74": [4.17, 4.9, 0.93], "Si75": [7.39, 2.81, 8.03], "Si76": [10.58, 10.13, 5.98], "Si77": [6.89, 6.89, 5.23], "Si78": [8.92, 1.62, 9.87], "Si79": [9.34, 8.07, 4.35], "Si80": [0.84, 3.38, 6.35], "Si81": [9.26, 5.02, 0.46], "Si82": [5.87, 5.29, 7.54], "Si83": [10.4, 5.42, 7.49], "Si84": [5.35, 7.23, 2.63], "Si85": [7.79, 5.95, 8.82], "Si86": [7.97, 2.89, 2.5], "Si87": [0.63, 3.56, 9.45], "Si88": [6.81, 3.87, 5.22], "Si89": [6.26, 8.34, 7.6], "Si90": [1.91, 5.74, 4.95], "Si91": [9.7, 7.76, 7.34], "Si92": [5.56, 1.5, 6.33], "Si93": [8.32, 10.19, 8.65], "Si94": [6.71, 3.36, 0.37], "Si95": [8.81, 0.06, 2.5], "Si96": [3.34, 4.7, 8.97], "Si97": [7.46, 9.94, 11.36], "Si98": [8.1, 5.7, 3.0], "Si99": [3.16, 2.06, 9.98], "Si100": [6.74, 6.39, 0.4], "Si101": [1.89, 6.0, 10.43], "Si102": [9.05, 1.78, 6.37], "Si103": [2.88, 2.01, 1.82], "Si104": [3.81, 3.69, 6.05], "Si105": [0.2, 1.76, 3.68], "Si106": [4.66, 10.0, 5.84], "Si107": [2.61, 1.06, 7.12], "Si108": [0.65, 9.73, 8.48], "Si109": [2.79, 7.73, 1.17], "Si110": [4.08, 7.78, 5.33], "Si111": [5.81, 0.81, 1.54], "Mn112": [0.45, 6.52, 2.19]}}, "gap_in_hse06_ev": 4.44, "gap_in_r2scan_ev": 3.48, "levels": [{"charges": "+1/0", "above_valence_edge_in_hse06_ev": 0.11, "below_conduction_edge_in_hse06_ev": 4.32, "above_valence_edge_in_r2scan_ev": 0.03}, {"charges": "0/−1", "above_valence_edge_in_hse06_ev": 1.14, "below_conduction_edge_in_hse06_ev": 3.29, "above_valence_edge_in_r2scan_ev": 1.0}, {"charges": "−1/−2", "above_valence_edge_in_hse06_ev": 2.64, "below_conduction_edge_in_hse06_ev": 1.79, "above_valence_edge_in_r2scan_ev": 2.3}], "vertical_levels": [{"from_charge": "+1", "to_charge": "0", "above_valence_edge_in_hse06_ev": 0.89, "below_conduction_edge_in_hse06_ev": 3.54}, {"from_charge": "0", "to_charge": "−1", "above_valence_edge_in_hse06_ev": 1.99, "below_conduction_edge_in_hse06_ev": 2.45}, {"from_charge": "−1", "to_charge": "0", "above_valence_edge_in_hse06_ev": 0.41, "below_conduction_edge_in_hse06_ev": 4.02}, {"from_charge": "−1", "to_charge": "−2", "above_valence_edge_in_hse06_ev": 3.47, "below_conduction_edge_in_hse06_ev": 0.97}, {"from_charge": "−2", "to_charge": "−1", "above_valence_edge_in_hse06_ev": 1.79, "below_conduction_edge_in_hse06_ev": 2.64}], "u_by_charge_in_hse06_ev": {"0": 1.03, "−1": 1.5}, "states_in_hse06": [{"charge": "+1", "unpaired_electrons": 2, "carriers": "on or beside the defect", "lowest_of_the_charges_tried_at_fermi_levels": "below 0.11 eV", "formation_energy_in_r2scan_ev": 3.7, "correction_included_in_hse06_ev": 0.26, "bonds_of_the_added_Mn": "N at 1.75, N at 1.75, N at 1.76, N at 1.82 Å", "atoms_with_most_spin": [{"atom": "Mn112", "spin": 2.06}, {"atom": "N35", "spin": -0.11, "from_the_added_atom_angstrom": 1.7, "bonds": "Mn at 1.75, Si at 1.81, Si at 1.83 Å"}], "other_minima": [{"uncorrected_energy_over_this_in_hse06_ev": -0.23, "unpaired_electrons": 4, "carriers": "some trapped elsewhere in the film"}], "unpaired_electrons_tried_in_either_method": [0, 2, 4], "starts": {"HSE06": 2, "r²SCAN": 17}, "largest_force_ev_per_angstrom": 0.036}, {"charge": "0", "unpaired_electrons": 3, "carriers": "on or beside the defect", "lowest_of_the_charges_tried_at_fermi_levels": "above 0.11 eV and below 1.14 eV", "formation_energy_in_r2scan_ev": 3.73, "bonds_of_the_added_Mn": "N at 1.78, N at 1.79, N at 1.81, N at 1.94 Å", "atoms_with_most_spin": [{"atom": "Mn112", "spin": 2.93}], "other_minima": [{"uncorrected_energy_over_this_in_hse06_ev": 0.56, "unpaired_electrons": 1}], "unpaired_electrons_tried_in_either_method": [1, 3], "starts": {"HSE06": 2, "r²SCAN": 10}, "largest_force_ev_per_angstrom": 0.022, "relaxed_positions_of_atoms_that_moved_over_0.15_angstrom": {"N3": [1.41, 6.89, 0.56]}}, {"charge": "−1", "unpaired_electrons": 4, "carriers": "on or beside the defect", "lowest_of_the_charges_tried_at_fermi_levels": "above 1.14 eV and below 2.64 eV", "formation_energy_in_r2scan_ev": 4.73, "correction_included_in_hse06_ev": 0.15, "bonds_of_the_added_Mn": "N at 1.85, N at 1.87, N at 1.88, N at 2.00 Å", "atoms_with_most_spin": [{"atom": "Mn112", "spin": 3.65}], "unpaired_electrons_tried_in_either_method": [0, 2, 4], "starts": {"HSE06": 1, "r²SCAN": 15}, "largest_force_ev_per_angstrom": 0.023, "relaxed_positions_of_atoms_that_moved_over_0.15_angstrom": {"N3": [1.4, 6.92, 0.51], "N35": [1.72, 5.64, 3.3], "N46": [9.35, 5.77, 1.92]}}, {"charge": "−2", "unpaired_electrons": 5, "carriers": "on or beside the defect", "lowest_of_the_charges_tried_at_fermi_levels": "above 2.64 eV", "formation_energy_in_r2scan_ev": 7.03, "correction_included_in_hse06_ev": 0.75, "bonds_of_the_added_Mn": "N at 1.95, N at 1.95, N at 1.97, N at 2.06 Å", "atoms_with_most_spin": [{"atom": "Mn112", "spin": 4.44}], "other_minima": [{"uncorrected_energy_over_this_in_hse06_ev": 0.92, "unpaired_electrons": 3, "carriers": "some trapped elsewhere in the film"}], "unpaired_electrons_tried_in_either_method": [1, 3, 5], "starts": {"HSE06": 2, "r²SCAN": 16}, "largest_force_ev_per_angstrom": 0.025, "relaxed_positions_of_atoms_that_moved_over_0.15_angstrom": {"N3": [1.4, 7.05, 0.35], "N13": [10.5, 8.07, 3.23], "N35": [1.69, 5.52, 3.32], "N46": [9.3, 5.71, 1.93], "N47": [3.23, 4.47, 4.82]}}]}